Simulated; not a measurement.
{"formula": "Ba3Nb2O8", "space_group": "R-3m", "property": "refractive index and optical absorption", "method": {"name": "r²SCAN by independent particles, moved to HSE06's gap, without excitons, local fields, phonons or spin–orbit coupling", "program": "dft", "known_error": "In our tests on 54 crystals with direct gaps over 1.2 eV, it missed the refractive index measured below the gap by 3% on average, while Abbe numbers were about a quarter too high, and absorption near the edge was often only half the measured."}, "notes": ["The onsets share the error of HSE06's gap. In our tests on 35 oxides of early transition metals to which it gave over 4 eV, HSE06's gap was always wider than the measured one, mostly an edge of absorption, by 1.0 eV on average.", "The remaining notes are on the crystal's structure and ground state.", "In a wide-gap oxide of Ti, V, Nb, Ta, Mo or W, the gap in r²SCAN is typically 0 to 15% below the measured edge of absorption, by our tests."], "values": {"refractive_index_at_long_wavelengths": 1.92, "electronic_permittivity": 3.68, "refractive_index_at_589_nm": 1.95, "refractive_index_at_589_nm_by_polarisation": {"across c": 1.94, "along c": 1.97}, "birefringence_at_long_wavelengths": 0.023, "birefringence_at_589_nm": 0.023, "abbe_number": 39, "onset_of_direct_absorption_at_1_per_μm_eV": 6.36, "onset_above_band_gap_eV": 0.22, "onset_of_direct_absorption_at_10_per_μm_eV": 6.46, "direct_absorption_at_589_nm_per_μm": 0, "efficiency_of_an_ideal_solar_cell_0.5_μm_thick_by_direct_absorption_percent": 0.0}, "structure": {"cell": {"a": 6.062, "c": 21.362}, "sites": [["Ba", "3a", 0, 0, 0], ["Ba", "6c", 0, 0, 0.1993], ["Nb", "6c", 0, 0, 0.4056], ["O", "6c", 0, 0, 0.3196], ["O", "18h", 0.1663, 0.8337, 0.5655]], "relaxed_in": "r²SCAN", "starting_structure": "a measured one from the Crystallography Open Database"}, "ground_state": {"method": "r²SCAN", "program": "dft", "energy_above_hull_meV_per_atom": 24, "magnetic_order": "none"}, "notes_on_the_results": {"notes": ["Every transition is moved up by 0.83 eV, which makes the least direct gap 6.23 eV, as in HSE06. The band gap in HSE06 is 6.14 eV, and without phonons nothing is absorbed between the two.", "The transition across r²SCAN's least direct gap, at Γ, is forbidden or nearly so: its Kane energy 2|p|²/m is under 0.01 eV. The first transition at that point whose mean Kane energy is 1 eV or more lies 0.14 eV higher.", "The polarisations' onsets lie close together: their spread, from where one reaches 1 per μm to where all do, is 0.05 eV.", "Up to 13 eV, the mean ε₂, smoothed, has peaks of 6.1 at 7.1 eV and 7.5 at 9.4 eV."]}, "run_times": {"this_property": ["HSE06 single point with band energies (13 atoms, 25 k-points, bands at 5 k-points): 66 s on 16 vCPUs (Intel Xeon).", "r²SCAN single point with independent-particle optics, 2 runs (13 atoms, 108 k-points): 12 s (1 k-point for the optics, 53 empty bands) and 5.8 min (71 empty bands) on 4 vCPUs (AMD EPYC).", "Together these used 42 vCPU-minutes."]}}